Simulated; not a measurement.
{"formula": "Sn2PoS6", "space_group": "P-31m", "property": "spin–orbit splittings at the band edges", "method": {"name": "r²SCAN with spin–orbit coupling", "program": "dft", "known_error": "In our tests on 11 semiconductors with no atom heavier than tellurium, r²SCAN's split-off energies were typically 5% under the measured ones (in Carrier and Wei, arXiv:cond-mat/0403409), while its gaps are usually too narrow, and its spin splittings have had only one test against measurement (Sakano et al., arXiv:1205.3005)."}, "notes": ["The bands, and so the gap, were made self-consistent with spin–orbit coupling, with no atom moved.", "The crystal has an inversion, which with time reversal keeps every level twofold, so no band's spins are split.", "Coordinates of k are in the reciprocal axes of the conventional cell.", "The remaining notes are on the crystal's structure and ground state.", "Nearly all the compounds of Po from which the hull is built are copies of like elements' compounds, so a missing competing phase is likelier than usual.", "Without spin–orbit coupling, the gap in r²SCAN+rVV10 of a compound of Pb, Bi or Po can be far wider than the real one, as it is in PbTe and Bi₂Te₃.", "With spin–orbit coupling a gap in r²SCAN+rVV10 is usually too narrow, so it needn't be nearer the real one than the gap without."], "structure": {"cell": {"a": 6.496, "c": 6.013}, "sites": [["Sn", "2c", "1/3", "2/3", 0], ["Po", "1a", 0, 0, 0], ["S", "6k", 0.3522, 0, 0.2481]], "relaxed_in": "r²SCAN+rVV10", "starting_structure": "a guess, made by putting other elements into another crystal's structure, with its cell estimated from like compounds, by learned potentials and a fit to DFT's volumes"}, "values": {"r²SCAN_gap_without_the_coupling_eV": 1.5, "r²SCAN_gap_with_the_coupling_eV": 1.18, "valence_top_at": "near k = (0.05, 0.01, 0.5)", "conduction_bottom_at": "near k = (0.33, 0.33, 0.18)", "valence_spin_splitting_meV": 0, "valence_spin_splitting_coefficient_α_eV_Å": 0, "conduction_spin_splitting_meV": 0, "conduction_spin_splitting_coefficient_α_eV_Å": 0}, "ground_state": {"method": "r²SCAN+rVV10", "program": "dft", "energy_above_hull_meV_per_atom": 0, "magnetic_order": "none"}, "notes_on_the_results": {"notes": ["Without the coupling, neither edge is a threefold level that lies clear of the other bands, so no split-off energy is given."]}, "run_times": {"this_property": ["r²SCAN single point, 2 runs (9 atoms): 6 s (4×4×4 k-mesh) and 17 s (6×6×6 k-mesh) on 4 vCPUs (Intel Xeon).", "r²SCAN single point with band energies, 3 runs (9 atoms, 4×4×4 k-mesh): from 10 s (bands at 45 k-points) to 22 s (bands at 54 k-points) on 4 vCPUs (Intel Xeon), summing to 44 s.", "r²SCAN+SOC single point with band energies (9 atoms, 4×4×4 k-mesh, with a search for the band edges over many further k-points): 1.8 min on 16 vCPUs (Intel Xeon).", "Together these used 34 vCPU-minutes."]}}